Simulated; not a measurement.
{"formula": "YMg2Pd9", "space_group": "P4/mmm", "property": "electric field gradients and quadrupole couplings", "method": {"name": "r²SCAN", "program": "our DFT code", "known_error": "In our tests on 74 crystals, 83 quadrupole couplings of various elements lay typically 10% from the measured ones, and within 25% four times in five, though small ones can be far off."}, "notes": ["The gradients are for atoms at rest. Vzz is the tensor's principal value of largest size. A coupling is the size of eQVzz/h, for the isotope's tabulated quadrupole moment Q (Stone, IAEA, INDC(NDS)-0833, 2021). A site's number counts its element's sites in the structure's order."], "caution": "Some of these results are doubtful; see the notes after them.", "values": {"sites": {"Y": {"Vzz_1e21_V_per_m2": -0.84, "asymmetry": 0.0}, "Mg": {"Vzz_1e21_V_per_m2": -0.09, "asymmetry": 0.0, "Vzz_axis": "along c", "isotope": "25Mg", "quadrupole_coupling_size_MHz": 0.423, "highest_NQR_line_MHz": 0.127}, "Pd1": {"Vzz_1e21_V_per_m2": -12.5, "asymmetry": 0.0, "isotope": "105Pd", "quadrupole_coupling_size_MHz": 200, "highest_NQR_line_MHz": 60.0}, "Pd2": {"Vzz_1e21_V_per_m2": -4.27, "asymmetry": 0.22, "isotope": "105Pd", "quadrupole_coupling_size_MHz": 68.1, "highest_NQR_line_MHz": 20.2}, "Pd3": {"Vzz_1e21_V_per_m2": -2.52, "asymmetry": 0.0, "isotope": "105Pd", "quadrupole_coupling_size_MHz": 40.2, "highest_NQR_line_MHz": 12.1}, "Pd4": {"Vzz_1e21_V_per_m2": -7.03, "asymmetry": 0.31, "isotope": "105Pd", "quadrupole_coupling_size_MHz": 112, "highest_NQR_line_MHz": 33.0}}}, "structure": {"cell": {"a": 4.023, "c": 11.781}, "sites": [["Y", "1a", 0, 0, 0], ["Mg", "2g", 0, 0, 0.3396], ["Pd", "1c", 0.5, 0.5, 0], ["Pd", "2e", 0, 0.5, 0.5], ["Pd", "2h", 0.5, 0.5, 0.3382], ["Pd", "4i", 0, 0.5, 0.1773]], "relaxed_in": "r²SCAN", "starting_structure": "a calculated one from the Alexandria database"}, "ground_state": {"method": "r²SCAN", "program": "our DFT code", "energy_above_hull_meV_per_atom": 18, "magnetic_order": "none"}, "notes_on_the_results": {"notes": ["At Mg, a coarser mesh of k-points changes the gradient by 7%.", "The gradient at Pd1, Pd2, Pd3 and Pd4 is what is left of large parts that cancel. In our repeats of gradients over 0.3 × 10²¹ V/m² that passed our other checks, our DFT code's and VASP's sizes differed by over a quarter at 3 of 36 sites of Pd and 12 of 55 of Pt.", "At Y, Pd1, Pd2, Pd3 and Pd4, a coarser mesh of k-points may change the gradient by up to a quarter, or by 0.04 × 10²¹ V/m² where it is small."]}, "run_times": {"this_property": ["Our DFT code, r²SCAN single point with electric field gradients (12 atoms, 968 k-points): 17 s on 16 vCPUs (AMD EPYC).", "Our DFT code, r²SCAN single point with electric field gradients (12 atoms, 432 k-points): 15 s on 4 vCPUs (AMD EPYC).", "Together these used 5.5 vCPU-minutes."]}}